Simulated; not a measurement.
{"material": "amorphous Si₁₅As₆Se₇₉", "family": "selector and phase-change alloys", "design": {"base": "Se", "second": "Si", "second_percent": 15, "third": "As", "third_percent": 6, "fourth": null, "fourth_percent": 0}, "nominal_atomic_percent": {"As": 6.0, "Se": 79.0, "Si": 15.0}, "method": "One cell of this glass, which learned potentials quenched from the melt and DFT then relaxed. One cell's values scatter about the glass's. The melts were cooled under a load, which was chosen to bring six trial glasses near their measured densities. So fast a quench leaves more disorder than a real glass has, and the composition may really crystallise or unmix. VASP then calculated the cells in r²SCAN+rVV10 at one k-point, without spin. A learned potential proposes how the ions follow a strain or a field, and directions in which it slides are pinned. That can leave one cell's modulus a fifth too high. The moduli are Voigt's averages, an upper bound. Neighbours are counted within 0.4 Å of the sum of their covalent radii but not across four-membered rings, and their means are over the atoms. The mean bond length averages each kind of bond's median. The formation energy is from the elements' crystals and molecules, with no correction. The electrons' responses are plain r²SCAN's. The spectrum is of independent electrons on a finer mesh, with the empty bands raised by HSE06's shift. Tauc's line is fitted where α is 100,000 to 400,000 per cm. The index is at 1550 nm, from that spectrum alone. The index leaves out the defects' absorption, below the Tauc gap or under 0.25 eV in r²SCAN. A nearly gapless cell's index can be a fifth from the others'.", "check_against_measurements": {"summary": "Against measurements on chalcogenide films and glasses, this method's mean error, and its root-mean-square error in a change, were: density 3% low and 4% (32 cases, and 1 with no value); Young's modulus 14% low and 20% (32 cases); index 7% high and 11% (18 cases); dielectric constant κ 4% high and 24% (8 cases, and 2 with no value); Tauc gap 22% low and 29% (27 cases). Over amorphous materials of all sorts, they were 1% high and 2% for 50 bond lengths, and 1% high and 13% for 53 coordination numbers. Between like materials the Tauc gap did no better than predicting no change. There were too few cases to judge dielectric constant κ. No formation energy or thermal conductivity was compared.", "properties": {"density": {"bar": "met", "least_change_taken_as_resolved": "10%"}, "Young's modulus": {"bar": "missed, with an error in a change of 20%, against a bar of 13% and 44% for predicting no change", "least_change_taken_as_resolved": "22%"}, "refractive index": {"bar": "missed, with an error in a change of 11%, against a bar of 3.5% and 22% for predicting no change", "least_change_taken_as_resolved": "13%"}, "mean bond length": {"bar": "missed, with an error in a change of 2.7% among films, against a bar of 2% and 22% for predicting no change", "least_change_taken_as_resolved": "4%"}, "mean coordination number": {"bar": "missed, with an error in a change of 13% (15% among films), against a bar of 10% and 69% for predicting no change", "least_change_taken_as_resolved": "17%"}}, "failed": {"Tauc gap, between like materials": "an error in a change of 29%, against a bar of 9% and 24% for predicting no change"}}, "atoms_in_the_cell": {"As": 6, "Se": 79, "Si": 15}, "density_g_per_cm3": 3.946, "youngs_modulus_gpa": 14.422, "mean_coordination": 2.36, "mean_bond_length_angstrom": 2.344, "formation_energy_ev_per_atom": -0.142, "static_dielectric_constant": 8.126, "refractive_index": 2.519, "tauc_gap_ev": 1.474, "bulk_modulus_gpa": 12.012, "shear_modulus_gpa": 5.548, "electronic_dielectric_constant": 6.32, "hse06_gap_between_levels_at_gamma_ev": 1.665, "failures": [], "structure_from_the_learned_potential": {"cubic_cell_side_angstrom": 14.406, "positions_angstrom": {"As": [[8.497, 11.698, 3.273], [2.954, 0.856, 6.288], [1.019, 2.979, 11.863], [13.367, 2.221, 9.539], [0.082, 6.589, 1.889], [12.966, 7.079, 5.153]], "Se": [[9.286, 6.166, 9.272], [6.12, 7.912, 10.363], [7.889, 9.655, 4.453], [7.772, 9.359, 9.742], [11.57, 8.428, 13.995], [0.199, 8.922, 7.712], [2.751, 1.298, 11.942], [9.97, 6.649, 11.455], [0.462, 12.987, 13.544], [7.142, 0.464, 10.298], [4.489, 0.634, 8.084], [6.819, 11.153, 8.498], [2.426, 5.902, 8.851], [7.672, 13.916, 12.323], [13.906, 2.674, 5.29], [3.583, 3.942, 1.735], [7.501, 6.128, 6.632], [3.273, 10.871, 0.415], [12.296, 6.459, 2.931], [11.064, 3.526, 0.866], [8.479, 12.902, 5.417], [13.238, 0.535, 2.376], [8.87, 10.742, 6.337], [14.286, 4.326, 6.881], [6.616, 14.023, 1.402], [6.135, 3.569, 8.928], [6.286, 11.871, 2.402], [11.562, 1.294, 8.165], [11.256, 5.172, 8.242], [4.624, 8.513, 6.784], [3.521, 13.348, 4.937], [0.276, 3.27, 3.142], [10.704, 10.455, 13.003], [6.112, 1.783, 4.028], [8.042, 2.729, 10.084], [1.74, 12.627, 8.693], [2.599, 2.795, 3.515], [9.647, 0.976, 3.349], [8.181, 6.152, 0.157], [11.043, 5.775, 5.971], [8.739, 10.54, 14.278], [2.073, 5.085, 12.492], [0.15, 13.882, 3.983], [12.177, 9.37, 4.916], [13.545, 0.109, 10.741], [11.91, 3.4, 11.144], [0.972, 0.089, 7.428], [5.217, 3.518, 5.423], [5.254, 6.358, 7.512], [8.397, 5.138, 12.445], [10.372, 1.664, 11.675], [1.947, 3.725, 7.975], [7.827, 2.436, 0.387], [0.677, 11.89, 2.824], [13.183, 7.206, 10.715], [5.788, 8.473, 12.759], [10.973, 9.356, 8.568], [0.127, 2.35, 14.01], [0.162, 9.025, 1.755], [11.683, 13.129, 1.907], [4.756, 11.887, 6.366], [2.366, 6.311, 4.47], [12.605, 12.176, 7.266], [2.892, 0.114, 1.12], [10.141, 12.703, 10.116], [0.895, 9.155, 13.112], [6.726, 10.538, 12.98], [13.384, 11.004, 10.813], [1.953, 9.007, 10.948], [5.667, 6.883, 3.496], [10.814, 14.25, 0.045], [13.589, 5.847, 14.137], [8.791, 2.614, 6.372], [8.548, 4.731, 3.394], [3.601, 5.179, 10.744], [5.67, 14.04, 13.689], [5.031, 11.886, 10.055], [3.201, 7.278, 0.793], [3.283, 9.864, 3.831]], "Si": [[1.797, 12.539, 0.932], [3.965, 12.84, 8.315], [12.619, 9.909, 7.044], [8.241, 2.585, 4.144], [6.992, 3.901, 6.829], [11.364, 0.219, 10.135], [11.78, 11.377, 9.24], [14.316, 9.068, 9.971], [13.464, 7.772, 12.9], [1.539, 0.581, 13.735], [8.931, 4.287, 1.198], [4.007, 7.902, 4.693], [9.826, 1.621, 1.136], [2.48, 9.208, 1.785], [3.728, 6.035, 2.649]]}}, "structure_relaxed_by_dft": {"cubic_cell_side_angstrom": 14.409, "positions_angstrom": {"As": [[8.548, 11.711, 3.111], [2.915, 0.896, 6.245], [0.908, 3.097, 11.97], [13.258, 2.252, 9.596], [0.156, 6.553, 1.838], [13.005, 6.951, 5.205]], "Se": [[9.299, 6.215, 9.255], [6.072, 7.851, 10.363], [7.823, 9.649, 4.192], [7.691, 9.294, 9.653], [11.594, 8.538, 13.972], [0.198, 8.898, 7.708], [2.598, 1.358, 11.953], [9.938, 6.856, 11.432], [0.391, 13.013, 13.58], [7.132, 0.497, 10.24], [4.504, 0.727, 7.989], [6.755, 11.166, 8.448], [2.657, 5.769, 8.878], [7.655, 13.875, 12.229], [14.001, 2.725, 5.318], [3.561, 3.977, 1.637], [7.677, 6.116, 6.606], [3.278, 10.891, 0.409], [12.409, 6.323, 2.957], [11.077, 3.438, 0.938], [8.785, 12.721, 5.341], [13.209, 0.6, 2.542], [8.673, 10.522, 6.261], [14.327, 4.284, 7.072], [6.545, 14.125, 1.353], [6.164, 3.597, 8.917], [6.269, 12.044, 2.482], [11.504, 1.275, 8.201], [11.221, 5.051, 8.274], [4.734, 8.515, 6.763], [3.305, 13.267, 4.999], [0.417, 3.454, 3.274], [10.726, 10.507, 12.876], [5.986, 1.811, 4.101], [8.042, 2.763, 10.176], [1.729, 12.787, 8.743], [2.721, 2.768, 3.427], [9.52, 0.875, 3.341], [8.227, 6.157, 0.189], [11.109, 5.572, 5.976], [8.76, 10.649, 14.159], [2.098, 5.156, 12.532], [0.237, 13.878, 4.023], [12.149, 9.221, 4.95], [13.486, 0.138, 10.773], [11.761, 3.409, 11.201], [0.94, 0.249, 7.499], [5.24, 3.657, 5.422], [5.431, 6.374, 7.523], [8.418, 5.282, 12.412], [10.286, 1.634, 11.731], [1.933, 3.589, 8.151], [7.84, 2.427, 0.307], [0.619, 11.884, 2.815], [13.197, 7.225, 10.699], [5.818, 8.447, 12.769], [10.98, 9.337, 8.623], [0.064, 2.374, 14.124], [0.195, 8.993, 1.771], [11.701, 13.198, 2.038], [4.742, 11.922, 6.382], [2.45, 6.296, 4.458], [12.591, 12.133, 7.223], [2.848, 0.103, 1.141], [10.112, 12.66, 10.123], [0.91, 9.158, 13.099], [6.743, 10.529, 12.903], [13.414, 11.044, 10.796], [1.979, 9.032, 10.941], [5.731, 6.906, 3.446], [10.871, 14.202, 0.093], [13.532, 5.856, 14.127], [8.782, 2.551, 6.339], [8.48, 4.67, 3.37], [3.699, 5.024, 10.838], [5.654, 14.026, 13.613], [5.037, 12.012, 10.056], [3.248, 7.309, 0.774], [3.306, 9.871, 3.844]], "Si": [[1.768, 12.531, 0.929], [3.96, 12.934, 8.3], [12.6, 9.852, 7.056], [8.151, 2.534, 4.123], [7.049, 3.91, 6.83], [11.293, 0.192, 10.173], [11.789, 11.374, 9.229], [14.345, 9.087, 9.972], [13.458, 7.797, 12.886], [1.465, 0.611, 13.792], [8.944, 4.251, 1.171], [4.085, 7.91, 4.675], [9.795, 1.55, 1.132], [2.517, 9.224, 1.792], [3.788, 6.044, 2.617]]}}, "run_times": ["melt and quench on a learned NEP in LAMMPS, and an anneal on PET-MAD-S 1.6, 6 runs (100 atoms): 719 to 793 s each on 4 vCPUs (Intel Xeon).", "r²SCAN+rVV10 relaxation in VASP, 6 runs (100 atoms): 263 to 2,231 s each on 16 vCPUs (AMD EPYC, Intel Xeon).", "r²SCAN response to a field in VASP, 4 runs (100 atoms): 1,042 to 1,936 s each on 16 vCPUs (AMD EPYC, Intel Xeon).", "r²SCAN+rVV10 force constants in VASP, 4 runs (100 atoms): 418 to 808 s each on 16 vCPUs (AMD EPYC, Intel Xeon).", "r²SCAN+rVV10 elastic constants in VASP, with no result: 861 s on 16 vCPUs (AMD EPYC).", "HSE06 levels in VASP, 4 runs (100 atoms): 136 to 223 s each on 16 vCPUs (AMD EPYC, Intel Xeon).", "r²SCAN optical spectrum in VASP, 4 runs (100 atoms): 430 to 713 s each on 16 vCPUs (AMD EPYC, Intel Xeon).", "r²SCAN+rVV10 elastic constants in VASP, 5 runs (100 atoms): 659 to 1,114 s each on 16 vCPUs (AMD EPYC, Intel Xeon)."]}